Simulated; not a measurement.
{"formula": "Na2LiNp3Se6", "space_group": "C2/m", "property": "electric field gradients and quadrupole couplings", "method": {"name": "r²SCAN+rVV10", "program": "dft", "known_error": "In our tests on 74 crystals, none a known magnet or with a U, 83 quadrupole couplings lay typically 10% from the measured ones, but small ones can be far off, and in four salts with nearly degenerate d orbitals Fe's Mössbauer splittings were mostly 1.6 to 3 times too large."}, "notes": ["The gradients are for atoms at rest. Vzz is the tensor's principal value of largest size. A coupling is the size of eQVzz/h, for the isotope's tabulated quadrupole moment Q (Stone, IAEA, INDC(NDS)-0833, 2021). A site's number counts its element's sites in the structure's order.", "Spin–orbit coupling is left out, which can move the gradients at and beside Np. In our tests it moved some heavy elements' by next to nothing, and Bi's in Bi₂Se₃ by over half.", "The remaining notes are on the crystal's structure and ground state.", "A partly filled 5f shell has several states in r²SCAN, and a calculation can end in one that is up to 0.1 eV per atom above the lowest, with another gap and another ranking of the magnetic orders.", "The ground state's moments on neptunium are the spins alone, without the orbital moments that spin–orbit coupling brings. The real moments on neptunium, and their order, may be quite different, or they may vanish.", "r²SCAN puts the filled 5f levels of neptunium too high and the empty ones too low, so the real gap may be much wider than r²SCAN's.", "The ground state's two gaps alone don't show whether spin–orbit coupling has inverted the bands.", "With spin–orbit coupling a gap in r²SCAN+rVV10 is usually too narrow, unless the bands are inverted, so it needn't be nearer the real one than the gap without.", "r²SCAN+rVV10 can choose the wrong magnetic order, or give one to a crystal that really has none."], "caution": "The crystal's structure or ground state is in some doubt; see the notes after the results.", "structure": {"cell": {"a": 7.301, "b": 12.642, "c": 7.153, "beta": 109.9}, "sites": [["Na", "4g", 0, 0.3339, 0], ["Li", "2a", 0, 0, 0], ["Np", "2d", 0, 0.5, 0.5], ["Np", "4h", 0, 0.168, 0.5], ["Se", "4i", 0.2438, 0, 0.7442], ["Se", "8j", 0.2509, 0.3355, 0.7459]], "relaxed_in": "r²SCAN+rVV10", "starting_structure": "a calculated one from the Alexandria database"}, "values": {"sites": {"Na": {"Vzz_1e21_V_per_m2": 0.03, "asymmetry": 0.39, "Vzz_axis": "at 48° to its shortest bond (to Se)", "isotope": "23Na", "quadrupole_coupling_size_MHz": 0.076, "highest_NQR_line_MHz": 0.039}, "Li": {"Vzz_1e21_V_per_m2": 0.0}, "Np1": {"Vzz_1e21_V_per_m2": null}, "Np2": {"Vzz_1e21_V_per_m2": null}, "Se1": {"Vzz_1e21_V_per_m2": -1.85, "asymmetry": 0.78}, "Se2": {"Vzz_1e21_V_per_m2": 1.68, "asymmetry": 0.41}}}, "ground_state": {"method": "r²SCAN+rVV10", "program": "dft", "energy_above_hull_meV_per_atom": 7, "magnetic_order": "ferromagnetic", "kind_of_order_is_decided_in_this_method": false}, "notes_on_the_results": {"notes": ["In 10²¹ V/m², Vzz comes out as +8.27 (asymmetry 0.50) at Np1 and +7.15 (asymmetry 0.54) at Np2. That isn't given as a value, since the f shell may be partly filled, and this calculation can't be relied on for which of its orbitals are filled.", "At Li, Vzz is under 0.005 in size, and is counted as zero.", "The gradients are those of the magnetic state, whose order, uneven filling of the orbitals or slight distortion can give a site a gradient or an asymmetry that the structure's symmetry forbids. Where it makes a site's atoms differ, the largest is given. Vzz runs from +1.20 to +1.68 at Se2. An NQR line leaves out the hyperfine field of that order, which would split it.", "The remaining notes are on the crystal's structure and ground state.", "The magnetic order is undecided, since an order that lay near or below parallel spins in rougher runs has no final run on this structure.", "The gap depends on the magnetic order: on the k-points of the final runs in r²SCAN+rVV10, an order with opposed spins at +10.3 meV per Np has a gap about 0.4 eV wider than the given order's."]}, "run_times": {"this_property": ["r²SCAN+rVV10 single point with electric field gradients, with its SCF unconverged (24 atoms, 60 k-points, spin-polarised): 11 min on 16 vCPUs (Intel Xeon).", "r²SCAN+rVV10 single point with electric field gradients (24 atoms, 60 k-points, spin-polarised): 33 min on 32 vCPUs (Intel Xeon).", "Together these used 20 vCPU-hours."]}}